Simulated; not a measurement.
{"material": "amorphous Al₄₀Sn₃₀In₂₀Ga₁₀ oxide", "nominal_atomic_percent": {"Al": 15.09, "Ga": 3.77, "In": 7.55, "O": 62.26, "Sn": 11.32}, "how_its_cells_were_made": "The learned potential PET-MAD-S 1.6 cooled 6 melts of about 98 atoms (starting temperature 3400 to 3800 K) at 75 to 84 K/ps, with its pressure corrected to DFT's, to 45% of their starting temperature, and then to 300 K in a few ps. VASP, in r²SCAN+rVV10 without spin, then relaxed each glass's atoms and volume at 0 K. Springs kept the hot anions from pairing. So fast a quench leaves more disorder than a real glass has, and the composition may really crystallise or unmix.", "cell": "Number 4 of 6. One cell's values scatter about the glass's.", "atoms_in_the_cell": {"Al": 14, "Ga": 4, "In": 8, "O": 61, "Sn": 11}, "structure": {"method": "A learned potential's quench, last relaxed in r²SCAN+rVV10 by our DFT code.", "cubic_cell_side_angstrom": 10.55, "positions_angstrom": {"Al": [[8.75, 5.53, 4.16], [3.56, 6.9, 5.62], [0.78, 3.07, 2.53], [1.57, 9.92, 7.78], [4.45, 3.6, 8.94], [1.05, 4.96, 5.13], [5.84, 4.52, 5.63], [3.99, 0.74, 9.26], [6.65, 9.96, 9.69], [2.07, 5.33, 7.85], [1.22, 5.25, 0.69], [1.72, 7.73, 10.29], [1.51, 2.38, 8.7], [8.18, 10.06, 4.92]], "Ga": [[4.07, 5.83, 0.79], [4.54, 9.62, 6.83], [8.91, 0.69, 2.18], [4.81, 8.94, 0.87]], "In": [[6.01, 7.38, 3.53], [9.7, 7.61, 2.13], [7.0, 4.9, 1.68], [0.44, 7.83, 5.48], [5.02, 6.97, 8.75], [6.21, 1.6, 6.89], [9.25, 2.88, 0.02], [3.6, 3.3, 3.03]], "O": [[9.86, 4.37, 5.08], [9.24, 7.93, 6.9], [1.95, 4.12, 6.43], [3.47, 6.39, 7.37], [6.98, 3.05, 5.5], [7.46, 5.7, 5.46], [7.92, 0.86, 3.8], [4.87, 2.24, 10.1], [10.53, 10.37, 8.42], [5.7, 4.27, 7.5], [5.93, 8.36, 10.04], [1.14, 9.31, 0.41], [7.62, 4.23, 10.4], [2.51, 1.36, 4.64], [7.75, 2.51, 8.12], [9.82, 9.58, 4.4], [1.32, 9.61, 6.04], [2.27, 1.27, 9.77], [3.48, 7.51, 0.11], [5.62, 0.16, 8.49], [1.25, 8.24, 8.6], [7.9, 6.57, 2.74], [1.95, 10.1, 3.04], [7.2, 8.58, 4.82], [4.39, 3.53, 5.04], [0.84, 6.88, 1.21], [5.68, 8.25, 7.18], [5.43, 3.57, 2.01], [7.83, 0.16, 6.54], [0.71, 6.16, 6.91], [4.84, 5.14, 9.8], [9.38, 7.8, 10.06], [4.28, 2.16, 7.73], [2.76, 4.79, 1.4], [8.25, 4.08, 3.18], [10.27, 1.83, 3.28], [10.07, 6.71, 4.0], [8.24, 0.05, 9.37], [7.1, 6.47, 8.25], [7.86, 1.96, 1.31], [0.07, 4.01, 1.19], [2.14, 2.21, 1.88], [4.56, 1.26, 2.82], [1.62, 3.96, 3.75], [9.95, 1.59, 5.85], [9.44, 5.02, 8.53], [3.3, 9.94, 8.13], [2.62, 3.81, 8.8], [8.98, 9.47, 1.61], [10.32, 2.49, 8.87], [10.32, 0.99, 0.77], [4.89, 0.44, 5.63], [1.72, 1.4, 7.24], [5.47, 6.35, 1.8], [3.79, 8.67, 5.31], [3.77, 10.36, 0.37], [2.06, 6.49, 4.84], [5.04, 6.12, 4.99], [1.38, 5.92, 9.54], [6.29, 10.41, 0.81], [4.78, 8.88, 2.74]], "Sn": [[9.83, 9.75, 10.26], [10.14, 6.88, 8.44], [5.81, 1.72, 1.29], [8.72, 2.69, 4.58], [0.72, 0.43, 4.65], [3.06, 2.49, 6.18], [3.85, 10.28, 3.93], [1.96, 0.44, 1.07], [9.21, 1.13, 7.73], [7.55, 4.54, 8.42], [7.36, 7.44, 6.51]]}}, "density": {"method": "The volume that VASP's r²SCAN+rVV10 gave after the learned potential's quench.", "known_error": "It was 4% from the measured density (root mean square) in 45 oxide glasses and dense films.", "g_per_cm3": 5.45}, "thermal_conductivity": {"method": "Calculated by the harmonic theory of Allen and Feldman, in r²SCAN+rVV10 without spin, by our plane-wave PAW DFT code. That relaxed the cell's atoms again at its volume, to 0.003 eV/Å, and found its force constants by perturbation theory, at 500 eV and Γ. They were interpolated to 4×4×4 wavevectors, with the long-ranged forces of the Born charges. A mode's diffusivity sums its couplings to the others by the heat flux, and we gave that sum's delta function a Gaussian's standard deviation of 1.3 meV, which is four spacings of the lower half of the modes. The modes have Bose–Einstein statistics, and the structure is frozen at every temperature. Anharmonicity, the long free paths of sound waves, any electrons' heat and a film's interfaces are left out.", "known_error": "It usually reads low, and it failed its check on films. For about 55 bulk oxide glasses at room temperature, it gave a median 0.8 of the measured value, and 0.65 to 1.1 for eight in ten. About a quarter of those were measured as diffusivities, which we multiplied by our own heat capacities. For 19 oxide and nitride films the median was 0.8 too, but that range was 0.5 to 1.6, and it predicted the changes between one laboratory's films no better than assuming none. In–Zn and In–Ga–Zn oxides read 0.45 to 0.75, and no oxide of Hf or Zr could be checked. Other temperatures are nearly unchecked, and the cold values can be much lower still, as Si₃N₄'s was at 100 K.", "at_300_k_w_per_m_k": 0.854, "along_x_y_and_z_at_300_k_w_per_m_k": [0.855, 0.891, 0.814], "by_temperature_w_per_m_k": {"100 K": 0.417, "150 K": 0.582, "200 K": 0.702, "250 K": 0.79, "300 K": 0.854, "400 K": 0.935, "500 K": 0.98, "600 K": 1.01}}, "dielectric_response": {"method": "Perturbation theory in r²SCAN+rVV10 by our DFT code, on a shifted 2×2×2 mesh, with the ions' part from the harmonic modes at Γ. One soft mode can dominate that part in a cell.", "known_error": "These weren't themselves checked against measurements. In 356 oxide cells both constants were a median 2% above those of a method in VASP, whose static constant erred by about 25% against measured oxides. That one was 1.6 to 1.8 times too high for five of nine films with much La or Zr, and only 0.4 to 0.6 of the four highest measured constants, those of Nb₂O₅, SrTa₂O₆, LaLuO₃ and a bismuth borate.", "electronic_dielectric_constant": 3.67, "static_dielectric_constant": 11.8, "mean_born_charges_e": {"Al": 2.89, "Ga": 2.95, "In": 3.31, "O": -2.0, "Sn": 3.94}}, "run_times": ["r²SCAN+rVV10 relaxation, perturbation theory with a field and Allen–Feldman sums in our DFT code (98 atoms): 455 s on 16 vCPUs (AMD EPYC)."]}